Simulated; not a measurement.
{"film": "amorphous silicon oxycarbide with 9% C and no H", "gas": "NH₃", "method": "Plane-wave PAW DFT in VASP 6.6.1, at Γ, in fixed periodic cells with one neutral molecule or atom of the gas. The learned potential PET-MAD-S 1.6, with D3, proposed the sites and paths, and chose the optimiser's steps. Any structure here was then relaxed on r²SCAN+rVV10's own forces, with a cutoff of 400 eV and VASP's standard PAW datasets for most non-metals. Those settings also gave the vibrations, and leave multiple bonds such as N₂'s about 1% too long. Energies are single points at those structures, with more accurate datasets and a cutoff of 600 eV, in r²SCAN+rVV10, rev-vdW-DF2, PBE0-D3(BJ) and r²SCAN. The last lacks long-range dispersion, and any of them may prefer another site or path than the first's. Spin is assumed to be absent. Energies have no zero-point or thermal term, unless they say so.", "cells": "The film is modelled by 5 periodic cells, with no surface, which were chosen from 12 for a low energy and a wide gap. Each was built from chosen groups, with no dangling bond, by Wooten, Winer and Weaire's bond switching on our own rough springs, at a chosen 2.3 g/cm³, so its chemistry is assumed, and a deposited film has more defects. The learned potential PET-MAD-S 1.6 then relaxed each, with or without a brief anneal, and kept whichever of 50 or more local disturbances lowered it, and r²SCAN+rVV10 relaxed it to zero stress. This case tried 5 of them, with their atoms relaxed again in VASP.", "check_against_measurements": "This case has no verdict of its own. r²SCAN+rVV10's medians, with zero-point energy, were compared with measurements by marks that were set beforehand. For He, Ne, H₂, O₂, Ar and N₂ in plain, melt-quenched amorphous SiO₂ they're 0.07 eV from silica glass's heats of solution on average, and five bind too strongly. That passes the mark of 0.1 eV, but is 64% of their mean size, so it shows little more than that they're small. SiO₂ of ordinary density that was built by bond switching does the same.", "known_errors": "These are in r²SCAN+rVV10, with percentages of the values' mean size. A case's cells scatter by 0.12 eV (33%) on average, as a standard deviation, so a median of five is itself rough. In cells of 22 films, nearly all of light elements, eight k-points, relaxing at the final settings, or single points in a second code (our DFT code) each moved the value by at most 0.006 eV (under 2%) on average, as did eight copies of the cell with one molecule, in the learned potential. A harder search from another seed found a site more than 0.05 eV lower in 1 of 30 cells, by 0.38 eV (57% of that one).", "film_alone": {"atoms_in_a_cell": {"Si": 42, "C": 10, "O": 64}, "density_g_per_cm3": 2.39, "median_gap_at_Γ_eV": {"r²SCAN+rVV10": 5.06, "rev-vdW-DF2": 4.44, "PBE0-D3(BJ)": 6.71, "r²SCAN": 5.12}}, "definitions": "A cell's energy of solution is that of moving one molecule or atom from the vacuum to the lowest site found in that cell, and is negative where it binds. The gas has to stay whole, with no new covalent bond, though it may bind to a metal's ion, and H₂O, NH₃, HF and H₂ to any cation. The potential relaxed it from dozens of starts in each cell, and r²SCAN+rVV10 from the lowest few of those. A real film also has rare sites that cells so small lack, which could hold the first of a gas more tightly. The gas's vibrations are harmonic, with the film held. One whose force constant is negative or under 0.05 eV/Å² is listed as soft, and is raised to that wherever it's used. The film's strain energy is that of its atoms as they stand, with the gas taken away, minus the relaxed film's. Two of the film's atoms count as bonded up to 0.33 Å beyond their covalent radii's sum, but not a metal to a metal, Si or Ge, nor two cations that only share an edge. A bond is listed as broken or made only if their distance also changes by more than 0.5 Å.", "cells_with_a_value": 5, "doubts": ["Some of these results are doubtful; see the notes after them."], "free_gas_in_r²SCAN+rVV10": {"bonds_Å": [1.017, 1.017, 1.018], "wavenumbers_per_cm": [1030, 1650, 1650, 3460, 3580, 3580]}, "median_energy_of_solution_eV": {"r²SCAN+rVV10": -1.1, "rev-vdW-DF2": -1.07, "PBE0-D3(BJ)": -1.06, "r²SCAN": -0.86}, "methods_with_dispersion_agree": {"on_the_sign": true, "spread_eV": 0.04, "as_a_percent_of_r²SCAN+rVV10's": 4}, "r²SCAN+rVV10's_median_with_the_gas's_zero-point_energy_eV": -0.94, "by_cell": {"cell 1": {"energy_above_the_free_gas_eV": {"r²SCAN+rVV10": -0.88, "rev-vdW-DF2": -0.81, "PBE0-D3(BJ)": -0.88, "r²SCAN": -0.64}, "r²SCAN+rVV10": {"zero-point_energy_above_the_free_gas's_eV": 0.16, "gas's_wavenumbers_per_cm": [140, 190, 300, 390, 760, 840, 1300, 1610, 1620, 3390, 3500, 3520], "gas's_bonds_Å": [1.022, 1.023, 1.023], "nearest_contacts_Å": "N···Si 1.98, H···O 2.03, H···O 2.41, H···O 2.53, N···O 2.62, H···O 2.75", "gas's_Bader_charge": 0.06, "from_its_centre_to_the_untouched_film's_nearest_atom_Å": 2.19, "film's_largest_move_Å": "O 0.28", "film's_strain_energy_eV": 1.16, "film's_bonds_changed": "none", "gas's_atoms_from_its_centre_Å": "N -0.02 0.04 0.05; H -0.68 -0.74 0.02; H -0.04 0.53 -0.85; H 0.93 -0.33 0.16", "film's_atoms_within_4_Å_of_that_centre": "Si -0.42 1.26 1.55; O 1.15 1.90 1.05; O -2.06 1.06 1.14; O -0.22 0.05 2.66; O -2.62 -1.27 0.22; Si -3.33 0.19 0.64; O -0.43 2.94 -2.11; Si 2.56 1.88 1.91; O -1.54 -3.01 -1.68; Si -2.85 -2.28 -1.01; O -2.48 1.32 -2.64; O 3.54 0.64 1.50"}}, "cell 2": {"energy_above_the_free_gas_eV": {"r²SCAN+rVV10": -0.76, "rev-vdW-DF2": -0.69, "PBE0-D3(BJ)": -0.75, "r²SCAN": -0.57}, "r²SCAN+rVV10": {"zero-point_energy_above_the_free_gas's_eV": 0.16, "gas's_wavenumbers_per_cm": [170, 210, 250, 360, 730, 760, 1310, 1610, 1630, 3430, 3540, 3550], "gas's_bonds_Å": [1.02, 1.021, 1.021], "nearest_contacts_Å": "N···Si 2.03, H···O 2.34, N···O 2.42, N···O 2.48, N···O 2.56, H···O 2.88", "gas's_Bader_charge": 0.08, "from_its_centre_to_the_untouched_film's_nearest_atom_Å": 2.42, "film's_largest_move_Å": "Si 0.33", "film's_strain_energy_eV": 1.0, "film's_bonds_changed": "none", "gas's_atoms_from_its_centre_Å": "N 0.02 0.03 0.06; H 0.83 -0.34 -0.44; H -0.62 -0.74 0.24; H -0.46 0.66 -0.59", "film's_atoms_within_4_Å_of_that_centre": "Si 0.48 0.91 1.83; O -1.16 1.13 1.86; O 1.05 -0.60 2.22; O 1.54 1.86 0.99; O 1.79 1.11 -2.00; O 0.68 1.63 3.37; O 3.66 -0.56 -0.89; Si 1.22 2.48 -2.68; O -1.60 -0.65 -3.45; Si 3.38 0.86 -1.67; O -0.34 2.38 -3.13; Si 3.07 2.38 0.87; Si -2.44 1.55 2.74"}}, "cell 3": {"energy_above_the_free_gas_eV": {"r²SCAN+rVV10": -1.29, "rev-vdW-DF2": -1.24, "PBE0-D3(BJ)": -1.27, "r²SCAN": -1.08}, "r²SCAN+rVV10": {"zero-point_energy_above_the_free_gas's_eV": 0.16, "gas's_wavenumbers_per_cm": ["soft", 220, 250, 420, 740, 800, 1320, 1630, 1640, 3380, 3480, 3510], "gas's_bonds_Å": [1.022, 1.024, 1.026], "nearest_contacts_Å": "N···Si 1.97, H···O 2.17, H···O 2.37, H···O 2.41, H···O 2.43, H···O 2.95", "gas's_Bader_charge": 0.08, "from_its_centre_to_the_untouched_film's_nearest_atom_Å": 2.38, "film's_largest_move_Å": "Si 0.35", "film's_strain_energy_eV": 1.16, "film's_bonds_changed": "none", "gas's_atoms_from_its_centre_Å": "N 0.01 0.02 -0.06; H -0.98 -0.13 0.18; H 0.49 -0.86 0.12; H 0.39 0.74 0.56", "film's_atoms_within_4_Å_of_that_centre": "Si 0.14 0.43 -1.99; O 0.83 1.88 -1.53; O 0.61 -1.16 -2.23; O -1.51 0.23 -2.14; O 1.57 1.95 1.91; O -1.72 3.01 0.97; O 3.35 1.49 -0.18; O -1.83 2.82 -1.65; O -2.65 -1.14 2.40; Si 3.12 1.87 1.38; O -2.22 1.27 2.96"}}, "cell 4": {"energy_above_the_free_gas_eV": {"r²SCAN+rVV10": -1.35, "rev-vdW-DF2": -1.27, "PBE0-D3(BJ)": -1.33, "r²SCAN": -1.13}, "r²SCAN+rVV10": {"zero-point_energy_above_the_free_gas's_eV": 0.16, "gas's_wavenumbers_per_cm": [170, 190, 220, 420, 760, 780, 1330, 1620, 1620, 3420, 3520, 3530], "gas's_bonds_Å": [1.022, 1.022, 1.022], "nearest_contacts_Å": "N···Si 1.96, N···O 2.51, N···O 2.51, N···O 2.56, H···O 2.56, H···O 2.69", "gas's_Bader_charge": 0.07, "from_its_centre_to_the_untouched_film's_nearest_atom_Å": 2.29, "film's_largest_move_Å": "Si 0.26", "film's_strain_energy_eV": 0.98, "film's_bonds_changed": "none", "gas's_atoms_from_its_centre_Å": "N -0.01 0.06 -0.01; H 0.48 -0.30 -0.82; H 0.59 -0.10 0.80; H -0.86 -0.49 0.11", "film's_atoms_within_4_Å_of_that_centre": "Si -0.52 1.95 -0.21; O -1.33 1.49 -1.59; O -1.35 1.78 1.24; O 1.08 2.36 -0.36; O 2.72 -1.40 0.22; O 2.93 1.22 0.85; Si 2.60 2.60 0.04; O -0.95 3.60 -0.28; Si 3.73 -0.08 0.39"}}, "cell 5": {"energy_above_the_free_gas_eV": {"r²SCAN+rVV10": -1.1, "rev-vdW-DF2": -1.07, "PBE0-D3(BJ)": -1.06, "r²SCAN": -0.86}, "r²SCAN+rVV10": {"zero-point_energy_above_the_free_gas's_eV": 0.17, "gas's_wavenumbers_per_cm": [140, 200, 330, 400, 760, 840, 1340, 1610, 1640, 3390, 3490, 3530], "gas's_bonds_Å": [1.021, 1.022, 1.025], "nearest_contacts_Å": "N···Si 2.00, H···O 2.17, H···O 2.22, H···O 2.35, H···O 2.47, H···O 2.52", "gas's_Bader_charge": 0.08, "from_its_centre_to_the_untouched_film's_nearest_atom_Å": 2.31, "film's_largest_move_Å": "Si 0.36", "film's_strain_energy_eV": 1.15, "film's_bonds_changed": "none", "gas's_atoms_from_its_centre_Å": "N 0.03 -0.04 -0.05; H -0.98 0.07 -0.18; H 0.16 -0.48 0.86; H 0.45 0.90 -0.01", "film's_atoms_within_4_Å_of_that_centre": "Si 0.88 -1.02 -1.57; O 1.75 0.38 -1.67; O -1.04 -2.38 0.18; O -0.57 -0.97 -2.44; O 1.25 -2.35 -0.58; O 1.86 2.58 0.34; O 1.75 -1.29 2.57; Si 0.28 -3.43 0.18; O 1.66 1.48 2.71; Si -2.38 -2.54 -0.75; O -3.34 -1.23 -0.78; O 1.80 -1.70 -2.81; Si 2.54 1.14 -2.84"}}}, "notes_on_the_results": {"doubts": ["The gas broke up or bonded to the film in 16 of the learned potential's 768 relaxations to a site. Those runs are left out. Many starts force it into tight places, so that share isn't a likelihood. Such a reaction could hold it more tightly, or carry it through in another form."]}, "run_times": ["r²SCAN+rVV10 relaxation and vibrations of the free gas, in VASP (4 atoms): 650 s on 16 vCPUs (Intel Xeon).", "single points in r²SCAN+rVV10, then rev-vdW-DF2, then r²SCAN, then PBE0-D3(BJ), in VASP, 16 runs (4 to 120 atoms): 165 to 1,867 s each on 16 vCPUs (AMD EPYC, Intel Xeon).", "r²SCAN+rVV10 relaxation of the film alone, in VASP, 9 runs (116 atoms): 166 to 772 s each on 16 vCPUs (AMD EPYC, Intel Xeon).", "the search for sites and paths with the learned potential PET-MAD-S 1.6, 5 runs (120 atoms): 2,999 to 8,757 s each on 16 vCPUs (AMD EPYC, Intel Xeon).", "r²SCAN+rVV10 relaxation of the gas at a site, in VASP, 17 runs (120 atoms): 149 to 625 s each on 16 vCPUs (AMD EPYC, Intel Xeon).", "r²SCAN+rVV10 search for the saddle at a top, in VASP, 35 runs (120 atoms): 365 to 2,809 s each on 16 vCPUs (AMD EPYC, Intel Xeon).", "r²SCAN+rVV10 relaxations from both sides of the highest top, in VASP, 5 runs (120 atoms): 1,187 to 2,228 s each on 16 vCPUs (AMD EPYC, Intel Xeon).", "single points in r²SCAN+rVV10, in VASP, 10 runs (116 atoms): 228 to 377 s each on 16 vCPUs (AMD EPYC, Intel Xeon).", "r²SCAN+rVV10 vibrations of the gas in the held film, in VASP, 10 runs (120 atoms): 970 to 2,066 s each on 16 vCPUs (AMD EPYC, Intel Xeon)."]}